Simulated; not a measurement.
{"formula": "Ti3Nb2In", "space_group": "P4/mmm", "property": "magnetic ground state among collinear orders", "method": {"name": "r²SCAN", "program": "dft", "known_error": "On metals with no moment on V to Ni or in an f shell in our tests, it told rightly whether a magnet has a net moment or is an antiferromagnet in 4 of 7, gave moments to 7 of 18 that have no magnetic order, and made weak magnets' moments several times too large. Its competing phases and elements may have used any of our builds. Put on one zero, their energies agreed within 0.13 meV per atom in nine of ten, but about one magnetic run in fifty ended in another state."}, "notes": ["The moments are spins alone, and a site's is that within a sphere whose radius is about 0.4 of its atom's shortest bond.", "A label such as Ti1 counts that element's sites, in the structure's order.", "r²SCAN can give a metal moments that are too large, or that the real one lacks, and can choose the wrong order."], "caution": "Some of these results are doubtful; see the notes after them.", "values": {"magnetic_order": "antiferromagnetic", "kind_of_order_is_decided_in_this_method": true, "net_moment_μB_per_formula_unit": 0.0, "site_moments_μB": {"Ti1": [0.98, -0.98], "Ti2": [0.82, -0.82]}, "list_of_orders": [{"order": "the ground state's order (spins opposed in all of the Ti1–Ti2 pairs at 3.07 Å and none of the Ti2–Ti2 pairs at 3.58 Å)", "energy_meV_per_magnetic_atom": -32}, {"order": "spins opposed in all of the Ti1–Ti2 pairs at 3.07 Å and all of the Ti2–Ti2 pairs at 3.58 Å", "energy_meV_per_magnetic_atom": -22}, {"order": "no moments", "energy_meV_per_magnetic_atom": 0}]}, "structure": {"cell": {"a": 3.345, "c": 9.814}, "sites": [["Ti", "1a", 0, 0, 0], ["Ti", "2g", 0, 0, 0.3175], ["Nb", "2h", 0.5, 0.5, 0.1647], ["In", "1d", 0.5, 0.5, 0.5]], "relaxed_in": "r²SCAN", "starting_structure": "a calculated one from the Alexandria database"}, "ground_state": {"method": "r²SCAN", "program": "dft", "energy_above_hull_meV_per_atom": 39}, "notes_on_the_results": {"notes": ["By their coarse meshes of k-points, the list's energies can be several meV off.", "Spins are opposed in all of the Ti1–Ti2 pairs at 3.12 Å and in all of the Ti1–Ti1 pairs at 3.35 Å.", "This is the lowest state found from 11 collinear starts. The list's distances and energies, per Ti, are from rougher runs with fewer k-points, on the structure relaxed from parallel spins. With the two compared states relaxed and with the full k-points, this state lies 37 meV per Ti below the state without moments."]}}